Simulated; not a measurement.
{"formula": "CsBi3Se5", "space_group": "Pnma", "property": "an insulator's optical gap, which is its quasiparticle gap less the exciton's binding", "method": {"name": "G₀W₀ with the Wannier–Mott model, starting from the crystal as relaxed in r²SCAN+rVV10", "program": "dft", "as_run": ["Optical gap by G₀W₀, with the Wannier–Mott model in place of the Bethe–Salpeter equation, in the DFT code, from r²SCAN's states on its structure from r²SCAN+rVV10. Spin–orbit coupling, phonons and the ions' screening are left out."], "by_quantity": ["optical gap: G₀W₀ and the Wannier–Mott model, for the lowest exciton, which may be dark or indirect; estimated for the indirect exciton, with the direct one at 1.75 eV, and with the binding by the Wannier–Mott model"], "in_general": "The lowest singlet exciton's binding energy is taken off G₀W₀'s gap from r²SCAN, which copper can make 1 eV too low. Spin–orbit coupling, phonons and the ions' screening are left out. The result missed 45 measured optical gaps above 3 eV by 0.4 eV on average, against HSE06's 0.8. It was 0.3 eV too high in d⁰ and f⁰ oxides under 5 eV, probably partly because our basis is incomplete, and averaged 0.3 too low above 5 eV. The DFT code calculates the quasiparticle levels and solves the equation. Our own scripts extrapolate both in k-points and basis, subtract the binding from the gap, and use the Wannier–Mott formula for an exciton that is too wide.", "caveats": ["No parameter was fitted to measurement, but r²SCAN is G₀W₀'s usual start here because it came nearest to measured gaps in tests, which may have included this crystal."]}, "notes": ["Optical gap by G₀W₀, with the Wannier–Mott model in place of the Bethe–Salpeter equation, in the DFT code, from r²SCAN's states on its structure from r²SCAN+rVV10. Spin–orbit coupling, phonons and the ions' screening are left out."], "caution": "Some of these results are doubtful; see the notes after them.", "values": {"optical_gap_by_G₀W₀_and_the_Wannier–Mott_model_in_eV": "1.6 (estimated for the indirect exciton, with the direct one at 1.75 eV, and with the binding by the Wannier–Mott model)", "energy_of_the_lowest_direct_exciton_by_G₀W₀_and_the_Wannier–Mott_model_in_eV": 1.75, "excess_of_the_least_direct_gap_over_the_band_gap_by_G₀W₀_before_the_exciton_in_eV": 0.15, "binding_energy_of_the_exciton_that_the_optical_gap_counts_in_eV": "0.04 (by the Wannier–Mott model)", "band_gap_by_G₀W₀_before_the_exciton_in_eV": 1.64, "is_found_to_have_a_dark_or_weak_lowest_exciton_with_no_bright_line_within_0.4_eV_(counted_as_no_if_its_brightness_isn't_calculated)": false}, "structure": {"cell": {"a": 22.584, "b": 4.148, "c": 12.421}, "sites": [["Cs", "4c", 0.2124, 0.25, 0.0108], ["Bi", "4c", 0.0252, 0.25, 0.1369], ["Bi", "4c", 0.1237, 0.25, 0.6968], ["Bi", "4c", 0.4254, 0.25, 0.9078], ["Se", "4c", 0.0623, 0.25, 0.9151], ["Se", "4c", 0.1558, 0.25, 0.4733], ["Se", "4c", 0.3004, 0.25, 0.2541], ["Se", "4c", 0.387, 0.25, 0.695], ["Se", "4c", 0.4805, 0.25, 0.1392]], "relaxed_in": "r²SCAN+rVV10", "starting_structure": "a measured one from the Crystallography Open Database"}, "notes_on_the_results": {"notes": ["Band gap by G₀W₀: 1.64 eV, indirect, from a point near k = (0, 0.17, 0.24) to the zone-boundary point k = (0, 0, 0.5). At their nearest, the two edges' k-points lie 0.30 Å⁻¹ apart. The least direct gap is 1.79 eV, at the zone-boundary point k = (0.5, 0, 0.5). Here k is in the reciprocal axes of the conventional cell.", "The bands' curvature at r²SCAN's least direct gap suggests an exciton with a radius of 16 Å, too wide for the equation's k-meshes, so the equation wasn't tried. The Wannier–Mott model stands in, with r²SCAN's masses and an electronic permittivity of 10.61 by perturbation theory. It gives a binding energy of 0.04 eV. These bands suit that model poorly, so the value is rough. The exciton's brightness isn't calculated.", "Optical gap: 1.60 eV, with a numerical error of about 0.06 eV. That is an estimate of the indirect exciton's energy. Only the direct exciton is calculated, which lies at 1.75 eV, and the indirect one is taken to be bound as strongly. Light makes an indirect exciton only with a phonon, so absorption begins weakly.", "Spin–orbit coupling narrows r²SCAN's gap by 0.56 eV, which isn't included."], "on_the_method": {"caveats": ["The bands' curvature at r²SCAN's least direct gap suggests an exciton with a radius of 16 Å, too wide for the equation's k-meshes, so the equation wasn't tried. The Wannier–Mott model stands in, with r²SCAN's masses and an electronic permittivity of 10.61 by perturbation theory. It gives a binding energy of 0.04 eV. These bands suit that model poorly, so the value is rough.", "Optical gap: 1.60 eV, with a numerical error of about 0.06 eV. That is an estimate of the indirect exciton's energy."], "uncertainty_of_the_calculation": {"optical gap": "0.06 eV"}}}, "run_times": {"this_calculation": ["G₀W₀@r²SCAN quasiparticle energies with their ground state, 6 runs (36 atoms): from 89 s (3 k-points, 2,910 bands, 100 eV screening cutoff) to 15 min (2 k-points, 11,394 bands, 260 eV screening cutoff) on 60 vCPUs (AMD EPYC), summing to 36 min.", "G₀W₀@r²SCAN quasiparticle energies with their ground state (36 atoms, 2 k-points, 2,910 bands, 100 eV screening cutoff): 94 s on 16 vCPUs (AMD EPYC).", "r²SCAN+rVV10 single point with band energies, 2 runs (36 atoms, 10 k-points, bands at 2 k-points): 31 to 37 s each on 16 vCPUs (Intel Xeon).", "r²SCAN single point (36 atoms, 10 k-points): 27 s on 4 vCPUs (AMD EPYC).", "r²SCAN single point (36 atoms, 42 k-points): 28 s on 16 vCPUs (AMD EPYC).", "r²SCAN single point with band energies, 8 runs (36 atoms): from 14 s (10 k-points, bands at 6 k-points) to 98 s (10 k-points, bands at 50 k-points) on 16 vCPUs, summing to 6.3 min.", "r²SCAN single point with band energies (36 atoms, 10 k-points, bands at 2 k-points): 40 s on 4 vCPUs (AMD EPYC).", "r²SCAN DFPT permittivity and Born charges with their ground state (36 atoms, 40 k-points, 600-point k-mesh for the field's response in a reduced basis): 4.0 h on 32 vCPUs (Intel Xeon).", "r²SCAN+SOC single point with band energies (36 atoms, 10 k-points, with a search for the band edges over many further k-points): 2.3 min on 16 vCPUs (Intel Xeon).", "Together these used 167 vCPU-hours."]}}